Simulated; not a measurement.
{"formula": "Y2CoPt3Ge4", "space_group": "P-4m2", "property": "orbital make-up of the electronic states", "method": {"name": "r²SCAN, with Löwdin's projections of the states", "program": "our DFT code", "known_error": "In our tests on 61 crystals, our DFT code and VASP agreed within 0.05 eV on a centre and 1 point on a share nine times in ten, but another choice of orbitals often changes a share by 10 to 60% of itself, and typically moves a centre by 0.1 eV, or by 0.3 for an early metal's d and 0.7 for a metal's p."}, "notes": ["Our DFT code projects the states on free atoms' orbitals, made orthogonal by Löwdin's method, and our own script averages over energy, so counts and shares are approximate.", "A shell's centre is the mean energy of the middle 80% of its filled states, over all its element's atoms, and its marks are the means around their 10% and 90% points. Its count includes its share of the bonds, so a formally empty shell has one too.", "Energies are from the Fermi level, and states are counted down to −12 eV, or −17 for Y 4d, Ge 4s and Ge 4p. A shell may have gaps between its marks, so its centre is a mean and needn't be a level. Weight in a distant band can pull a mark far out, and the centre too.", "Densities of states are of both spins, and are converged to about 5%, except beside narrow peaks and in dips. Those at the Fermi level are averaged over about 0.1 eV, so beside a steep edge they take in its tail.", "The rest of the states lies in shells that aren't named, such as most elements' outer s, or in no orbital, as between the atoms. Most metals' empty p shells aren't projected on, so their neighbours' counts and shares take in part of that weight.", "The d shell of Y is wide enough to take in part of the neighbours' states, so its weight in the filled states and at the Fermi level can be too high.", "These states are calculated without spin–orbit coupling, which would split Pt 5d.", "The remaining notes are on the crystal's structure and ground state.", "r²SCAN puts the magnetic metals Cr, Fe and Co too low in energy beside many of their compounds, so one that has been made can seem unstable, most of all where that element is among its competing phases.", "r²SCAN can give a metal moments that are too large, or that the real one lacks, and can choose the wrong order."], "structure": {"cell": {"a": 4.168, "c": 10.313}, "sites": [["Y", "2g", 0, 0.5, 0.2394], ["Co", "1a", 0, 0, 0], ["Pt", "1b", 0.5, 0.5, 0], ["Pt", "2g", 0, 0.5, 0.6352], ["Ge", "1c", 0.5, 0.5, 0.5], ["Ge", "1d", 0, 0, 0.5], ["Ge", "2g", 0, 0.5, 0.8727]], "relaxed_in": "r²SCAN", "starting_structure": "a calculated one from the Alexandria database"}, "values": {"filled_shells": {"Y 4d": {"electrons_per_atom": 2.0, "centre_eV": -2.73, "lower_mark_eV": -8.1, "upper_mark_eV": -0.4}, "Co 3d": {"electrons_per_atom": 7.8, "centre_eV": -2.02, "lower_mark_eV": -3.7, "upper_mark_eV": -0.7}, "Pt 5d": {"electrons_per_atom": 9.0, "centre_eV": -4.24, "lower_mark_eV": -6.1, "upper_mark_eV": -2.1}, "Ge 4s": {"electrons_per_atom": 1.4, "centre_eV": -9.43, "lower_mark_eV": -11.6, "upper_mark_eV": -3.0}, "Ge 4p": {"electrons_per_atom": 2.9, "centre_eV": -4.02, "lower_mark_eV": -7.1, "upper_mark_eV": -0.9}}, "states_at_the_fermi_level_per_eV_per_atom": 0.44, "mean_states_per_eV_per_atom_in_ranges_from_the_fermi_level": {"−1.5 to 0 eV": 0.63, "−0.3 to 0 eV": 0.4, "0 to 0.3 eV": 0.42, "0 to 1.5 eV": 0.39}, "shares_at_the_fermi_level_percent": {"Y 4d": 29, "Ge 4p": 27, "Pt 5d": 16, "Co 3d": 15, "Ge 4s": 6, "the rest": 7}, "states_at_the_fermi_level_per_eV_per_atom_of_its_element": {"Y 4d": 0.63, "Co 3d": 0.65, "Pt 5d": 0.24, "Ge 4s": 0.071, "Ge 4p": 0.29}}, "ground_state": {"method": "r²SCAN", "program": "our DFT code", "energy_above_hull_meV_per_atom": 13, "magnetic_order": "antiferromagnetic"}, "notes_on_the_results": {"notes": ["Within 1.5 eV of the Fermi level the density of states, per eV and atom and averaged over about 0.1 eV, is highest (0.89) at −1.40 eV. Within 1.5 eV of the Fermi level it is lowest (0.32) at +0.50 eV."]}, "run_times": {"this_property": ["Our DFT code, r²SCAN single point with density of states (20 atoms, 144 k-points, 847-point k-mesh for the density of states, spin-polarised): 3.8 min on 16 vCPUs (AMD EPYC)."]}}